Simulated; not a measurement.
{"formula": "Mg3ZnIn2", "space_group": "Ibam", "property": "orbital make-up of the electronic states", "method": {"name": "r²SCAN, with Löwdin's projections of the states", "program": "our DFT code", "known_error": "In our tests on 61 crystals, our DFT code and VASP agreed within 0.05 eV on a centre and 1 point on a share nine times in ten, but another choice of orbitals often changes a share by 10 to 60% of itself, and typically moves a centre by 0.1 eV, or by 0.3 for an early metal's d and 0.7 for a metal's p."}, "notes": ["Our DFT code projects the states on free atoms' orbitals, made orthogonal by Löwdin's method, and our own script averages over energy, so counts and shares are approximate.", "A shell's centre is the mean energy of the middle 80% of its filled states, over all its element's atoms, and its marks are the means around their 10% and 90% points. Its count includes its share of the bonds, so a formally empty shell has one too.", "In our tests against measurement (in arXiv:1505.05245 and arXiv:2007.11150), r²SCAN put the d states of Zn and Cd 1.6 to 3.2 eV too high.", "Energies are from the Fermi level, and states are counted down to −17 eV. A shell may have gaps between its marks, so its centre is a mean and needn't be a level. Weight in a distant band can pull a mark far out, and the centre too.", "Densities of states are of both spins, and are converged to about 5%, except beside narrow peaks and in dips. Those at the Fermi level are averaged over about 0.1 eV, so beside a steep edge they take in its tail.", "The rest of the states lies in shells that aren't named, such as most elements' outer s, or in no orbital, as between the atoms. Most metals' empty p shells aren't projected on, so their neighbours' counts and shares take in part of that weight.", "These states are calculated without spin–orbit coupling, which would split In 5p."], "caution": "The crystal's structure or ground state is in some doubt; see the notes after the results.", "structure": {"cell": {"a": 5.955, "b": 14.783, "c": 6.065}, "sites": [["Mg", "4a", 0, 0, 0.25], ["Mg", "8j", 0.2373, 0.172, 0], ["Zn", "4b", 0.5, 0, 0.25], ["In", "8j", 0.233, 0.3683, 0]], "relaxed_in": "r²SCAN", "starting_structure": "a calculated one from the Alexandria database"}, "values": {"filled_shells": {"Zn 3d": {"electrons_per_atom": 10.0, "centre_eV": -7.61, "lower_mark_eV": -7.8, "upper_mark_eV": -7.4}, "In 5s": {"electrons_per_atom": 1.7, "centre_eV": -5.7, "lower_mark_eV": -8.1, "upper_mark_eV": -2.0}, "In 5p": {"electrons_per_atom": 3.4, "centre_eV": -2.36, "lower_mark_eV": -5.5, "upper_mark_eV": -0.5}}, "states_at_the_fermi_level_per_eV_per_atom": 0.33, "mean_states_per_eV_per_atom_in_ranges_from_the_fermi_level": {"−1.5 to 0 eV": 0.38, "−0.3 to 0 eV": 0.31, "0 to 0.3 eV": 0.33, "0 to 1.5 eV": 0.34}, "shares_at_the_fermi_level_percent": {"In 5p": 65, "In 5s": 5, "the rest": 30}, "states_at_the_fermi_level_per_eV_per_atom_of_its_element": {"Zn 3d": 0.009, "In 5s": 0.052, "In 5p": 0.63}}, "ground_state": {"method": "r²SCAN", "program": "our DFT code", "energy_above_hull_meV_per_atom": 91, "magnetic_order": "none"}, "notes_on_the_results": {"notes": ["Within 1.5 eV of the Fermi level the density of states, per eV and atom and averaged over about 0.1 eV, is highest (0.42) at −0.65 eV. Within 1.5 eV of the Fermi level it is lowest (0.29) at −0.15 eV.", "The remaining notes are on the crystal's structure and ground state.", "Another structure of this formula, one from Alexandria in space group P4/mmm, lies 54 meV per atom below the crystal."]}, "run_times": {"this_property": ["Our DFT code, r²SCAN single point with density of states (12 atoms, 7×7×7 k-mesh, 12×12×12 k-mesh for the density of states): 55 s on 16 vCPUs (Intel Xeon)."]}}